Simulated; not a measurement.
{"formula": "SrCaNF", "space_group": "R3m", "property": "electronic permittivity and Born charges", "method": {"name": "HSE06 perturbation theory, with the ions held, on the structure from r²SCAN", "program": "dft", "known_error": "In our tests of HSE06 on 19 crystals without moments, the electronic permittivity was typically 2% from the measured one, and at worst 35% too low."}, "notes": ["The indices and the reflectance, at normal incidence, hold well below the gap and above the vibrations, and the polarisability is by Clausius and Mossotti's relation. A single permittivity is a mean over directions, and the single index and the reflectance follow from the mean electronic permittivity. The principal indices are listed lowest first, and the birefringence is their spread.", "Tensors have x along a and y in the plane of a and b, and a Born tensor is that of the atom at its site's listed position, with a row for each direction of the field.", "The structure's stability wasn't tested in HSE06.", "The remaining notes are on the crystal's structure and ground state.", "The gap in r²SCAN is typically 20 to 30% too narrow, by our tests."], "caution": "Some of these results are doubtful; see the notes after them.", "structure": {"cell": {"a": 3.644, "c": 17.791}, "sites": [["Sr", "3a", 0, 0, 0], ["Ca", "3a", 0, 0, 0.4805], ["N", "3a", 0, 0, 0.7462], ["F", "3a", 0, 0, 0.2378]], "relaxed_in": "r²SCAN", "starting_structure": "a calculated one from the Open Quantum Materials Database"}, "values": {"electronic_permittivity": 3.87, "refractive_index": 1.97, "principal_refractive_indices": [1.855, 2.02, 2.02], "birefringence": 0.165, "reflectance_below_the_gap": 0.106, "electronic_polarisability_Å3_per_formula_unit": 7.96, "electronic_permittivity_tensor": [[4.08, 0, 0], [0, 4.08, 0], [0, 0, 3.44]], "born_charges_e": [{"site": "Sr", "mean": 2.26, "tensor": [[2.41, 0, 0], [0, 2.41, 0], [0, 0, 1.95]]}, {"site": "Ca", "mean": 2.15, "tensor": [[2.3, 0, 0], [0, 2.3, 0], [0, 0, 1.86]]}, {"site": "N", "mean": -2.84, "tensor": [[-3.3, 0, 0], [0, -3.3, 0], [0, 0, -1.91]]}, {"site": "F", "mean": -1.57, "tensor": [[-1.41, 0, 0], [0, -1.41, 0], [0, 0, -1.9]]}]}, "ground_state": {"method": "r²SCAN", "program": "dft", "energy_above_hull_meV_per_atom": 21, "magnetic_order": "none"}, "notes_on_the_results": {"notes": ["Those differ slightly, which adds to the error of any difference between the runs, and can by itself fail a check.", "The field's first k-mesh was too coarse, so HSE06's response is from a finer one."]}, "run_times": {"this_property": ["HSE06 single point (4 atoms, 64 k-points): 4 s on 16 vCPUs (AMD EPYC).", "HSE06 DFPT permittivity and Born charges with their ground state (4 atoms, 64 k-points): 96 s on 16 vCPUs (Intel Xeon).", "HSE06 DFPT permittivity and Born charges with their ground state (4 atoms, 256 k-points, further k-points of its own for the field's response): 20 s on 16 vCPUs (AMD EPYC).", "Together these used 32 vCPU-minutes."]}}